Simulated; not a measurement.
{"formula": "YHIBr", "space_group": "R3m", "property": "effective masses", "method": {"name": "r²SCAN+rVV10 without spin–orbit coupling or phonons, as the bare bands' conductivity masses, averaged over each edge's carriers at 300 K", "program": "The DFT code and BoltzTraP2 26.3.1", "known_error": "In our tests against HSE06 with spin–orbit coupling, r²SCAN's mean masses were 8% off for the electrons of 12 semiconductors and 13% off for the holes of nine, which were mostly too light."}, "notes": ["A carrier's mass is the harmonic mean over directions.", "The distance to the next band is the least at one k-point, among the states within 0.1 eV of the edge.", "Spin–orbit coupling on its heavy atoms can change the masses markedly.", "Coordinates of k are in the reciprocal axes of the conventional cell.", "The remaining notes are on the crystal's structure and ground state.", "The gap of a halide in r²SCAN+rVV10 is typically 25 to 35% too narrow, by our tests.", "With spin–orbit coupling a gap in r²SCAN+rVV10 is usually too narrow, so it needn't be nearer the real one than the gap without."], "structure": {"cell": {"a": 3.905, "c": 22.11}, "sites": [["Y", "3a", 0, 0, 0], ["H", "3a", 0, 0, 0.3347], ["I", "3a", 0, 0, 0.7635], ["Br", "3a", 0, 0, 0.5818]], "relaxed_in": "r²SCAN+rVV10", "starting_structure": "a calculated one from the Alexandria database"}, "values": {"electron_mass_mₑ": 1.0, "electron_masses_by_direction_mₑ": {"in the ab plane": 1.4, "along c": 0.67}, "electron_density_of_states_mass_mₑ": 4.6, "effective_density_of_conduction_states_at_300_K_per_cm3": 2.4e+20, "conduction_bottom_at": "near k = (0.12, 0.12, 0)", "distance_to_the_next_conduction_band_eV": 0.36, "hole_mass_mₑ": 1.0, "hole_masses_by_direction_mₑ": {"in the ab plane": 0.88, "along c": 1.5}, "hole_density_of_states_mass_mₑ": 2.3, "effective_density_of_valence_states_at_300_K_per_cm3": 8.8e+19, "valence_top_at": "near k = (0.03, 0.03, 1.5)", "distance_to_the_next_valence_band_eV": 0.05}, "ground_state": {"method": "r²SCAN+rVV10", "program": "dft", "energy_above_hull_meV_per_atom": 7, "magnetic_order": "none"}, "run_times": {"this_property": ["r²SCAN+rVV10 single point with band energies, 7 runs (4 atoms, 100 k-points): from 5 s (bands at 1 k-point) to 24 s (bands at 320 k-points) on 4 vCPUs, summing to 1.7 min.", "BoltzTraP2, band interpolation and Boltzmann transport (4 atoms, 6 bands, 547 irreducible k-points): 28 s on 4 vCPUs (Intel Xeon).", "Together these used 8.7 vCPU-minutes."]}}